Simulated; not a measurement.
{"series": "ZrO2 with 1 Y on cation sites and 1 X on cation sites, in a cell of 32 formula units, stress-free", "what_changes": "the element X", "about": "These values are gathered from the members' own records, and the series may have further members that aren't given here. A pair of members is compared in the methods that have both. The methods disagree on it if two put it in opposite orders, each by more than any stated margin, and it's otherwise too close to tell if one is within that margin. Signs are counted likewise. A percentage is null where the mean size is within the margin. Agreement between methods doesn't show that they're right.", "quantities": [{"quantity": "the monoclinic (P2₁/c) phase's energy over the polar phase's, in meV per formula unit", "methods_and_checks": ["DFT, from structures that the learned potential PET-MAD proposed. Each semilocal functional has its own relaxations, and any other method is a single point on those of r²SCAN+rVV10. The nearest checks against measurements follow, for r²SCAN+rVV10. The tetragonal phase's energy over the monoclinic's at 0 K, against the heats of that change in hot HfO2 and ZrO2: 28% too high on 2 values (mark 30%); the change is 98% off. This missed our marks. Whether the dopants with which one lab found a high remanent polarisation (Y, La, Sr, Ba, Nd, Sm and Er) favour polar over monoclinic HfO2, at 6.25%, more than those with a low one (Al, Ga, In, Mg, Co and Ni): 42 of 42 pairs go the right way. This met our marks. The order within either group wasn't tested. Which way HfO2's phases move with more Y, Sr, Ba, Mg or Ce, against experiment: 5 of 6 go the right way. This met our marks. The wrong one is Mg's."], "members": [{"member": "Nb", "r²SCAN+rVV10": -31.3, "r²SCAN": -46.9, "PBEsol": -49.7, "LDA": -36.9, "HSE06": -58.1}, {"member": "Ta", "r²SCAN+rVV10": -31.6, "r²SCAN": -47.3, "PBEsol": -50.0, "LDA": -37.1, "HSE06": -58.6}, {"member": "V", "r²SCAN+rVV10": -25.9, "r²SCAN": -41.0, "PBEsol": -44.8, "LDA": -34.1, "HSE06": -52.3}], "agreement": {"margin": 2.0, "all methods": {"on_each_member's_sign": {"agree": 3, "disagree": 0}, "on_each_pair's_order": {"agree": 2, "disagree": 0, "too_close_to_tell": 1}}, "r²SCAN against r²SCAN+rVV10": {"on_each_member's_sign": {"agree": 3, "disagree": 0}, "on_each_pair's_order": {"agree": 2, "disagree": 0, "too_close_to_tell": 1}, "mean_difference": -15.5, "mean_absolute_difference_as_percent_of_the_mean_size": 52.3, "mean_absolute_difference_in_changes_between_members_as_percent_of_their_mean_size": 10.5}, "PBEsol against r²SCAN+rVV10": {"on_each_member's_sign": {"agree": 3, "disagree": 0}, "on_each_pair's_order": {"agree": 2, "disagree": 0, "too_close_to_tell": 1}, "mean_difference": -18.6, "mean_absolute_difference_as_percent_of_the_mean_size": 62.7, "mean_absolute_difference_in_changes_between_members_as_percent_of_their_mean_size": 8.8}, "LDA against r²SCAN+rVV10": {"on_each_member's_sign": {"agree": 3, "disagree": 0}, "on_each_pair's_order": {"agree": 2, "disagree": 0, "too_close_to_tell": 1}, "mean_difference": -6.43, "mean_absolute_difference_as_percent_of_the_mean_size": 21.7, "mean_absolute_difference_in_changes_between_members_as_percent_of_their_mean_size": 47.4}, "HSE06 against r²SCAN+rVV10": {"on_each_member's_sign": {"agree": 3, "disagree": 0}, "on_each_pair's_order": {"agree": 2, "disagree": 0, "too_close_to_tell": 1}, "mean_difference": -26.7, "mean_absolute_difference_as_percent_of_the_mean_size": 90.3, "mean_absolute_difference_in_changes_between_members_as_percent_of_their_mean_size": 10.5}}}, {"quantity": "the tetragonal (P4₂/nmc) phase's energy over the polar phase's, in meV per formula unit", "methods_and_checks": ["DFT, from structures that the learned potential PET-MAD proposed. Each semilocal functional has its own relaxations, and any other method is a single point on those of r²SCAN+rVV10. The nearest checks against measurements follow, for r²SCAN+rVV10. The tetragonal phase's energy over the monoclinic's at 0 K, against the heats of that change in hot HfO2 and ZrO2: 28% too high on 2 values (mark 30%); the change is 98% off. This missed our marks. Whether the dopants with which one lab found a high remanent polarisation (Y, La, Sr, Ba, Nd, Sm and Er) favour polar over monoclinic HfO2, at 6.25%, more than those with a low one (Al, Ga, In, Mg, Co and Ni): 42 of 42 pairs go the right way. This met our marks. The order within either group wasn't tested. Which way HfO2's phases move with more Y, Sr, Ba, Mg or Ce, against experiment: 5 of 6 go the right way. This met our marks. The wrong one is Mg's."], "members": [{"member": "Nb", "r²SCAN+rVV10": 20.0, "r²SCAN": 23.3, "PBEsol": 20.2, "LDA": 5.1, "HSE06": 24.5}, {"member": "Ta", "r²SCAN+rVV10": 24.0, "r²SCAN": 27.3, "PBEsol": 23.7, "LDA": 8.3, "HSE06": 29.1}, {"member": "V", "r²SCAN+rVV10": -6.4, "r²SCAN": -1.4, "PBEsol": -4.3, "LDA": -22.1, "HSE06": -1.8}], "agreement": {"margin": 2.0, "all methods": {"on_each_member's_sign": {"agree": 2, "disagree": 0, "too_close_to_tell": 1}, "on_each_pair's_order": {"agree": 3, "disagree": 0}}, "r²SCAN against r²SCAN+rVV10": {"on_each_member's_sign": {"agree": 2, "disagree": 0, "too_close_to_tell": 1}, "on_each_pair's_order": {"agree": 3, "disagree": 0}, "mean_difference": 3.87, "mean_absolute_difference_as_percent_of_the_mean_size": 23.0, "mean_absolute_difference_in_changes_between_members_as_percent_of_their_mean_size": 5.6}, "PBEsol against r²SCAN+rVV10": {"on_each_member's_sign": {"agree": 3, "disagree": 0}, "on_each_pair's_order": {"agree": 3, "disagree": 0}, "mean_difference": 0.667, "mean_absolute_difference_as_percent_of_the_mean_size": 5.2, "mean_absolute_difference_in_changes_between_members_as_percent_of_their_mean_size": 7.9}, "LDA against r²SCAN+rVV10": {"on_each_member's_sign": {"agree": 3, "disagree": 0}, "on_each_pair's_order": {"agree": 3, "disagree": 0}, "mean_difference": -15.4, "mean_absolute_difference_as_percent_of_the_mean_size": 91.9, "mean_absolute_difference_in_changes_between_members_as_percent_of_their_mean_size": 2.6}, "HSE06 against r²SCAN+rVV10": {"on_each_member's_sign": {"agree": 2, "disagree": 0, "too_close_to_tell": 1}, "on_each_pair's_order": {"agree": 3, "disagree": 0}, "mean_difference": 4.73, "mean_absolute_difference_as_percent_of_the_mean_size": 28.2, "mean_absolute_difference_in_changes_between_members_as_percent_of_their_mean_size": 2.0}}}, {"quantity": "the polar phase's gap, in eV", "methods_and_checks": ["DFT, from structures that the learned potential PET-MAD proposed. Each semilocal functional has its own relaxations, and any other method is a single point on those of r²SCAN+rVV10. The gap counts a defect's level. The nearest checks against measurements follow. The HSE06 gap, against a film of Hf0.5Zr0.5O2: 6% too high on 1 value (mark 10%). This met our marks."], "members": [{"member": "Nb", "r²SCAN+rVV10": 3.57, "r²SCAN": 3.58, "PBEsol": 3.15, "LDA": 3.16, "HSE06": 4.66}, {"member": "Ta", "r²SCAN+rVV10": 4.14, "r²SCAN": 4.15, "PBEsol": 3.64, "LDA": 3.63, "HSE06": 5.26}, {"member": "V", "r²SCAN+rVV10": 2.05, "r²SCAN": 2.13, "PBEsol": 1.76, "LDA": 1.69, "HSE06": 3.21}], "agreement": {"margin": 0.03, "all methods": {"on_each_member's_sign": {"agree": 3, "disagree": 0}, "on_each_pair's_order": {"agree": 3, "disagree": 0}}, "r²SCAN against r²SCAN+rVV10": {"on_each_member's_sign": {"agree": 3, "disagree": 0}, "on_each_pair's_order": {"agree": 3, "disagree": 0}, "mean_difference": 0.0333, "mean_absolute_difference_as_percent_of_the_mean_size": 1.0, "mean_absolute_difference_in_changes_between_members_as_percent_of_their_mean_size": 3.3}, "PBEsol against r²SCAN+rVV10": {"on_each_member's_sign": {"agree": 3, "disagree": 0}, "on_each_pair's_order": {"agree": 3, "disagree": 0}, "mean_difference": -0.403, "mean_absolute_difference_as_percent_of_the_mean_size": 12.4, "mean_absolute_difference_in_changes_between_members_as_percent_of_their_mean_size": 10.0}, "LDA against r²SCAN+rVV10": {"on_each_member's_sign": {"agree": 3, "disagree": 0}, "on_each_pair's_order": {"agree": 3, "disagree": 0}, "mean_difference": -0.427, "mean_absolute_difference_as_percent_of_the_mean_size": 13.1, "mean_absolute_difference_in_changes_between_members_as_percent_of_their_mean_size": 7.2}, "HSE06 against r²SCAN+rVV10": {"on_each_member's_sign": {"agree": 3, "disagree": 0}, "on_each_pair's_order": {"agree": 3, "disagree": 0}, "mean_difference": 1.12, "mean_absolute_difference_as_percent_of_the_mean_size": 34.5, "mean_absolute_difference_in_changes_between_members_as_percent_of_their_mean_size": 3.3}}}, {"quantity": "the barrier to uniform reversal by the tetragonal structure, in meV per formula unit", "methods_and_checks": ["DFT, from structures that the learned potential PET-MAD proposed. Each semilocal functional has its own relaxations, and any other method is a single point on those of r²SCAN+rVV10. A barrier is its top over the starting state, so it leaves out the larger climb from any lower structure on the way. Barriers have no measured values. The nearest checks against measurements follow, for r²SCAN+rVV10. The steepest slope of a uniform reversal's energy against its polarisation, on the route where it's least, against the coercive fields along c of (111) HfO2 films with Ce, Y or Zr: 7.7 times as large on 5 values (mark 50%). This missed our marks. Films switch by nuclei and moving walls."], "members": [{"member": "Nb", "r²SCAN+rVV10": 37.1, "r²SCAN": 35.4, "PBEsol": 37.1, "LDA": 35.3, "HSE06": 35.4}, {"member": "Ta", "r²SCAN+rVV10": 39.0, "r²SCAN": 37.6, "PBEsol": 38.7, "LDA": 36.3, "HSE06": 37.9}, {"member": "V", "note": "Its own record lists a doubt. In LDA the band by the tetragonal structure settled on another way than in r²SCAN+rVV10, so its top (27.6 meV per formula unit) isn't counted as this route's barrier.", "r²SCAN+rVV10": 22.6, "r²SCAN": 21.4, "PBEsol": 23.8, "HSE06": 21.0}], "agreement": {"margin": 2.0, "all methods": {"on_each_member's_sign": {"agree": 3, "disagree": 0}, "on_each_pair's_order": {"agree": 2, "disagree": 0, "too_close_to_tell": 1}}, "r²SCAN against r²SCAN+rVV10": {"on_each_member's_sign": {"agree": 3, "disagree": 0}, "on_each_pair's_order": {"agree": 2, "disagree": 0, "too_close_to_tell": 1}, "mean_difference": -1.43, "mean_absolute_difference_as_percent_of_the_mean_size": 4.4, "mean_absolute_difference_in_changes_between_members_as_percent_of_their_mean_size": 3.0}, "PBEsol against r²SCAN+rVV10": {"on_each_member's_sign": {"agree": 3, "disagree": 0}, "on_each_pair's_order": {"agree": 2, "disagree": 0, "too_close_to_tell": 1}, "mean_difference": 0.3, "mean_absolute_difference_as_percent_of_the_mean_size": 1.5, "mean_absolute_difference_in_changes_between_members_as_percent_of_their_mean_size": 9.1}, "HSE06 against r²SCAN+rVV10": {"on_each_member's_sign": {"agree": 3, "disagree": 0}, "on_each_pair's_order": {"agree": 2, "disagree": 0, "too_close_to_tell": 1}, "mean_difference": -1.47, "mean_absolute_difference_as_percent_of_the_mean_size": 4.5, "mean_absolute_difference_in_changes_between_members_as_percent_of_their_mean_size": 3.7}, "LDA against r²SCAN+rVV10": {"on_each_member's_sign": {"agree": 2, "disagree": 0}, "on_each_pair's_order": {"agree": 0, "disagree": 0, "too_close_to_tell": 1}, "mean_difference": -2.25, "mean_absolute_difference_as_percent_of_the_mean_size": 5.9, "mean_absolute_difference_in_changes_between_members_as_percent_of_their_mean_size": null}}}, {"quantity": "the barrier to uniform reversal across the cation planes, in meV per formula unit", "methods_and_checks": ["DFT, from structures that the learned potential PET-MAD proposed. Each semilocal functional has its own relaxations, and any other method is a single point on those of r²SCAN+rVV10. A barrier is its top over the starting state, so it leaves out the larger climb from any lower structure on the way. Barriers have no measured values. The nearest checks against measurements follow, for r²SCAN+rVV10. The steepest slope of a uniform reversal's energy against its polarisation, on the route where it's least, against the coercive fields along c of (111) HfO2 films with Ce, Y or Zr: 7.7 times as large on 5 values (mark 50%). This missed our marks. Films switch by nuclei and moving walls."], "members": [{"member": "Nb", "r²SCAN+rVV10": 128.0, "r²SCAN": 141.0, "PBEsol": 133.1, "LDA": 129.5, "HSE06": 161.7}, {"member": "Ta", "r²SCAN+rVV10": 130.0, "r²SCAN": 143.0, "PBEsol": 135.1, "LDA": 131.4, "HSE06": 164.0}, {"member": "V", "r²SCAN+rVV10": 124.5, "r²SCAN": 140.1, "PBEsol": 127.7, "LDA": 120.4, "HSE06": 161.9}], "agreement": {"margin": 2.0, "all methods": {"on_each_member's_sign": {"agree": 3, "disagree": 0}, "on_each_pair's_order": {"agree": 1, "disagree": 0, "too_close_to_tell": 2}}, "r²SCAN against r²SCAN+rVV10": {"on_each_member's_sign": {"agree": 3, "disagree": 0}, "on_each_pair's_order": {"agree": 1, "disagree": 0, "too_close_to_tell": 2}, "mean_difference": 13.9, "mean_absolute_difference_as_percent_of_the_mean_size": 10.9, "mean_absolute_difference_in_changes_between_members_as_percent_of_their_mean_size": 47.3}, "PBEsol against r²SCAN+rVV10": {"on_each_member's_sign": {"agree": 3, "disagree": 0}, "on_each_pair's_order": {"agree": 2, "disagree": 0, "too_close_to_tell": 1}, "mean_difference": 4.47, "mean_absolute_difference_as_percent_of_the_mean_size": 3.5, "mean_absolute_difference_in_changes_between_members_as_percent_of_their_mean_size": 34.5}, "LDA against r²SCAN+rVV10": {"on_each_member's_sign": {"agree": 3, "disagree": 0}, "on_each_pair's_order": {"agree": 2, "disagree": 0, "too_close_to_tell": 1}, "mean_difference": -0.4, "mean_absolute_difference_as_percent_of_the_mean_size": 1.8, "mean_absolute_difference_in_changes_between_members_as_percent_of_their_mean_size": 101.8}, "HSE06 against r²SCAN+rVV10": {"on_each_member's_sign": {"agree": 3, "disagree": 0}, "on_each_pair's_order": {"agree": 1, "disagree": 0, "too_close_to_tell": 2}, "mean_difference": 35.0, "mean_absolute_difference_as_percent_of_the_mean_size": 27.5, "mean_absolute_difference_in_changes_between_members_as_percent_of_their_mean_size": 67.3}}}, {"quantity": "the barrier on the lowest free path found, in meV per formula unit", "methods_and_checks": ["DFT, from structures that the learned potential PET-MAD proposed. Each semilocal functional has its own relaxations, and any other method is a single point on those of r²SCAN+rVV10. A barrier is its top over the starting state, so it leaves out the larger climb from any lower structure on the way. On a free path the rows of atoms needn't reverse in step, so its barrier depends on the cell's size. The main method is r²SCAN+rVV10. The other methods have only the saddle that is highest in the main one. Barriers have no measured values. The nearest checks against measurements follow, for r²SCAN+rVV10. The steepest slope of a uniform reversal's energy against its polarisation, on the route where it's least, against the coercive fields along c of (111) HfO2 films with Ce, Y or Zr: 7.7 times as large on 5 values (mark 50%). This missed our marks. Films switch by nuclei and moving walls."], "members": [{"member": "Nb", "r²SCAN+rVV10": 32.5, "r²SCAN": 31.8, "PBEsol": 31.9, "LDA": 27.9, "HSE06": 31.7}, {"member": "Ta", "r²SCAN+rVV10": 33.7, "r²SCAN": 33.4, "PBEsol": 33.1, "LDA": 28.4, "HSE06": 33.3}, {"member": "V", "r²SCAN+rVV10": 17.0, "r²SCAN": 16.7, "PBEsol": 17.4, "LDA": 15.3, "HSE06": 15.7}], "agreement": {"margin": 2.0, "all methods": {"on_each_member's_sign": {"agree": 3, "disagree": 0}, "on_each_pair's_order": {"agree": 2, "disagree": 0, "too_close_to_tell": 1}}, "r²SCAN against r²SCAN+rVV10": {"on_each_member's_sign": {"agree": 3, "disagree": 0}, "on_each_pair's_order": {"agree": 2, "disagree": 0, "too_close_to_tell": 1}, "mean_difference": -0.433, "mean_absolute_difference_as_percent_of_the_mean_size": 1.6, "mean_absolute_difference_in_changes_between_members_as_percent_of_their_mean_size": 2.4}, "PBEsol against r²SCAN+rVV10": {"on_each_member's_sign": {"agree": 3, "disagree": 0}, "on_each_pair's_order": {"agree": 2, "disagree": 0, "too_close_to_tell": 1}, "mean_difference": -0.267, "mean_absolute_difference_as_percent_of_the_mean_size": 1.9, "mean_absolute_difference_in_changes_between_members_as_percent_of_their_mean_size": 6.0}, "LDA against r²SCAN+rVV10": {"on_each_member's_sign": {"agree": 3, "disagree": 0}, "on_each_pair's_order": {"agree": 2, "disagree": 0, "too_close_to_tell": 1}, "mean_difference": -3.87, "mean_absolute_difference_as_percent_of_the_mean_size": 13.9, "mean_absolute_difference_in_changes_between_members_as_percent_of_their_mean_size": 21.6}, "HSE06 against r²SCAN+rVV10": {"on_each_member's_sign": {"agree": 3, "disagree": 0}, "on_each_pair's_order": {"agree": 2, "disagree": 0, "too_close_to_tell": 1}, "mean_difference": -0.833, "mean_absolute_difference_as_percent_of_the_mean_size": 3.0, "mean_absolute_difference_in_changes_between_members_as_percent_of_their_mean_size": 5.4}}}, {"quantity": "the polarisation that reverses by the tetragonal structure, in μC/cm²", "methods_and_checks": ["DFT, from structures that the learned potential PET-MAD proposed. Each semilocal functional has its own relaxations, and any other method is a single point on those of r²SCAN+rVV10. The nearest checks against measurements follow, for r²SCAN+rVV10. The polarisation by the tetragonal route, against spontaneous ones inferred from Y-doped HfO2 films: 12% off on 3 values (mark 20%). This met our marks. That polarisation, against √3 times the remanent one of (111) HfO2 films with Ce, Y or Zr: 2.1 times as large on 5 values (mark 20%); the changes are 46% off; 2 of 2 go the right way. This missed our marks. A remanent value counts only the part of a film that is polar and switches."], "members": [{"member": "Nb", "r²SCAN+rVV10": 53.3, "r²SCAN": 51.2, "PBEsol": 54.1, "LDA": 56.3}, {"member": "Ta", "r²SCAN+rVV10": 53.3, "r²SCAN": 51.2, "PBEsol": 54.0, "LDA": 56.1}, {"member": "V", "r²SCAN+rVV10": 48.2, "r²SCAN": 45.6, "PBEsol": 49.4, "LDA": 52.2}], "agreement": {"margin": 0.3, "all methods": {"on_each_member's_sign": {"agree": 3, "disagree": 0}, "on_each_pair's_order": {"agree": 2, "disagree": 0, "too_close_to_tell": 1}}, "r²SCAN against r²SCAN+rVV10": {"on_each_member's_sign": {"agree": 3, "disagree": 0}, "on_each_pair's_order": {"agree": 2, "disagree": 0, "too_close_to_tell": 1}, "mean_difference": -2.27, "mean_absolute_difference_as_percent_of_the_mean_size": 4.4, "mean_absolute_difference_in_changes_between_members_as_percent_of_their_mean_size": 9.8}, "PBEsol against r²SCAN+rVV10": {"on_each_member's_sign": {"agree": 3, "disagree": 0}, "on_each_pair's_order": {"agree": 2, "disagree": 0, "too_close_to_tell": 1}, "mean_difference": 0.9, "mean_absolute_difference_as_percent_of_the_mean_size": 1.7, "mean_absolute_difference_in_changes_between_members_as_percent_of_their_mean_size": 9.8}, "LDA against r²SCAN+rVV10": {"on_each_member's_sign": {"agree": 3, "disagree": 0}, "on_each_pair's_order": {"agree": 2, "disagree": 0, "too_close_to_tell": 1}, "mean_difference": 3.27, "mean_absolute_difference_as_percent_of_the_mean_size": 6.3, "mean_absolute_difference_in_changes_between_members_as_percent_of_their_mean_size": 23.5}}}, {"quantity": "the polarisation that reverses across the cation planes, in μC/cm²", "methods_and_checks": ["DFT, from structures that the learned potential PET-MAD proposed. Each semilocal functional has its own relaxations, and any other method is a single point on those of r²SCAN+rVV10. The nearest checks against measurements follow, for r²SCAN+rVV10. The polarisation by the tetragonal route, against spontaneous ones inferred from Y-doped HfO2 films: 12% off on 3 values (mark 20%). This met our marks. That polarisation, against √3 times the remanent one of (111) HfO2 films with Ce, Y or Zr: 2.1 times as large on 5 values (mark 20%); the changes are 46% off; 2 of 2 go the right way. This missed our marks. A remanent value counts only the part of a film that is polar and switches."], "members": [{"member": "Nb", "r²SCAN+rVV10": 66.7, "r²SCAN": 68.2, "PBEsol": 66.4, "LDA": 66.2}, {"member": "Ta", "r²SCAN+rVV10": 66.7, "r²SCAN": 68.2, "PBEsol": 66.5, "LDA": 66.3}, {"member": "V", "r²SCAN+rVV10": 71.2, "r²SCAN": 73.0, "PBEsol": 70.6, "LDA": 69.8}], "agreement": {"margin": 0.3, "all methods": {"on_each_member's_sign": {"agree": 3, "disagree": 0}, "on_each_pair's_order": {"agree": 2, "disagree": 0, "too_close_to_tell": 1}}, "r²SCAN against r²SCAN+rVV10": {"on_each_member's_sign": {"agree": 3, "disagree": 0}, "on_each_pair's_order": {"agree": 2, "disagree": 0, "too_close_to_tell": 1}, "mean_difference": 1.6, "mean_absolute_difference_as_percent_of_the_mean_size": 2.3, "mean_absolute_difference_in_changes_between_members_as_percent_of_their_mean_size": 6.7}, "PBEsol against r²SCAN+rVV10": {"on_each_member's_sign": {"agree": 3, "disagree": 0}, "on_each_pair's_order": {"agree": 2, "disagree": 0, "too_close_to_tell": 1}, "mean_difference": -0.367, "mean_absolute_difference_as_percent_of_the_mean_size": 0.5, "mean_absolute_difference_in_changes_between_members_as_percent_of_their_mean_size": 8.9}, "LDA against r²SCAN+rVV10": {"on_each_member's_sign": {"agree": 3, "disagree": 0}, "on_each_pair's_order": {"agree": 2, "disagree": 0, "too_close_to_tell": 1}, "mean_difference": -0.767, "mean_absolute_difference_as_percent_of_the_mean_size": 1.1, "mean_absolute_difference_in_changes_between_members_as_percent_of_their_mean_size": 22.2}}}]}